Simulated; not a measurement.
{"formula": "Rb3ThF7", "space_group": "Cm", "property": "spin–orbit splittings at the band edges", "method": {"name": "r²SCAN with spin–orbit coupling", "program": "dft", "known_error": "In our tests on 11 semiconductors with no atom heavier than tellurium, r²SCAN's split-off energies were typically 5% under the measured ones (in Carrier and Wei, arXiv:cond-mat/0403409), while its gaps are usually too narrow, and its spin splittings have had only one test against measurement (Sakano et al., arXiv:1205.3005)."}, "notes": ["The bands, and so the gap, were made self-consistent with spin–orbit coupling, with no atom moved.", "Coordinates of k are in the reciprocal axes of the conventional cell.", "The remaining notes are on the crystal's structure and ground state.", "The gap of a halide in r²SCAN is typically 25 to 35% too narrow, by our tests.", "With spin–orbit coupling a gap in r²SCAN is usually too narrow, so it needn't be nearer the real one than the gap without."], "structure": {"cell": {"a": 9.103, "b": 8.677, "c": 7.463, "beta": 124.68}, "sites": [["Rb", "2a", 0, 0, 0], ["Rb", "4b", 0.0039, 0.2657, 0.5176], ["Th", "2a", 0.4567, 0, 0.983], ["F", "2a", 0.148, 0, 0.7617], ["F", "2a", 0.3658, 0, 0.2139], ["F", "2a", 0.6395, 0, 0.8631], ["F", "4b", 0.1331, 0.3143, 0.2313], ["F", "4b", 0.372, 0.2186, 0.7741]], "relaxed_in": "r²SCAN", "starting_structure": "a calculated one from the Alexandria database"}, "values": {"r²SCAN_gap_without_the_coupling_eV": 6.76, "r²SCAN_gap_with_the_coupling_eV": 6.51, "valence_top_at": "near k = (1, 0.17, −0.5)", "conduction_bottom_at": "Γ", "valence_spin_splitting_meV": 31, "valence_spin_splitting_coefficient_α_eV_Å": 0.14, "conduction_spin_splitting_meV": 0, "conduction_spin_splitting_coefficient_α_eV_Å": "under 0.05"}, "ground_state": {"method": "r²SCAN", "program": "dft", "energy_above_hull_meV_per_atom": 26, "magnetic_order": "none"}, "notes_on_the_results": {"notes": ["Without the coupling, the valence edge at the zone-boundary point k = (0, 0, 0.5) has three levels within 79 meV. With it, the second pair of levels there lies 51 meV lower than the first, and the third 187 meV lower. The closest fit to one threefold level has a split-off energy of 152 meV. That doesn't count as a value, since without the coupling another level lies only 16 meV beyond them, and may be among those pairs.", "Without the coupling, the conduction edge isn't a threefold level that lies clear of the other bands, so it gets no split-off energy.", "Spins at the valence edge: the band's two branches lie 31 meV apart. The edge lies 0.121 Å⁻¹ from the zone-boundary point k = (1, 0, −0.5), where time reversal makes them meet, and 7.6 meV higher than the band there. Near that point they part by 2αk, with a linear coefficient α of 0.14 eV Å along [0 1 0] and next to nothing across it. The spins keep mostly to one axis, roughly along [3 0 −1]. Their component along it makes up 100% of their squared length, with each direction of k weighted by its splitting squared. But the spin–orbit field that splits the branches keeps less to one axis than the spins do, since they follow it more fully along some axes than along others. The field's share, which is the largest α² over the sum of α² along α's three principal axes, is 95%, and counts as the overall share. Rashba's pattern makes up 51% of the spins' squared length, with the same weights.", "Spins at the conduction edge: the band's two branches lie within 1 meV of each other. Near Γ they have no splitting that is linear in k, or one with a coefficient under 0.05 eV Å. The fit gives about 0.014, which is too small to be resolved here."]}, "run_times": {"this_property": ["r²SCAN+SOC single point with band energies (11 atoms, 36 k-points, with a search for the band edges over many further k-points): 22 s on 16 vCPUs (AMD EPYC)."]}}